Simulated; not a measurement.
{"material": "amorphous Hf₉₅Al₅ oxynitride with 14% N", "nominal_atomic_percent": {"Al": 1.76, "Hf": 33.38, "N": 9.08, "O": 55.78}, "how_its_cells_were_made": "The learned potential PET-MAD-S 1.6 cooled 6 melts of about 100 atoms (starting temperature 4300 to 4500 K) at 95 to 98 K/ps, with its pressure corrected to DFT's, to 45% of their starting temperature, and then to 300 K in a few ps. VASP, in r²SCAN+rVV10 without spin, then relaxed each glass's atoms and volume at 0 K. Springs kept the hot anions from pairing. So fast a quench leaves more disorder than a real glass has, and the composition may really crystallise or unmix.", "cell": "Number 4 of 6. One cell's values scatter about the glass's.", "atoms_in_the_cell": {"Al": 2, "Hf": 35, "N": 10, "O": 58}, "structure": {"method": "A learned potential's quench, last relaxed in r²SCAN+rVV10 by our DFT code.", "cubic_cell_side_angstrom": 10.844, "positions_angstrom": {"Al": [[8.07, 8.27, 3.43], [3.67, 1.17, 6.17]], "Hf": [[10.2, 9.43, 6.47], [8.19, 0.21, 1.46], [6.83, 2.84, 6.56], [3.74, 1.14, 2.91], [2.38, 9.77, 1.14], [2.83, 5.78, 6.94], [10.78, 7.09, 9.08], [5.08, 8.05, 7.34], [3.89, 2.71, 8.75], [10.17, 4.85, 6.79], [7.76, 7.01, 6.16], [6.03, 5.41, 9.49], [1.06, 5.46, 1.73], [9.75, 8.29, 1.05], [9.71, 3.09, 2.66], [6.31, 10.54, 5.14], [0.26, 0.1, 3.05], [5.41, 8.53, 1.89], [5.23, 5.89, 4.5], [2.63, 8.21, 4.36], [3.11, 7.16, 10.05], [4.16, 4.48, 1.27], [1.94, 10.06, 8.76], [1.07, 2.22, 7.98], [6.6, 3.06, 3.28], [7.24, 5.71, 1.6], [8.72, 3.64, 9.2], [7.61, 8.77, 9.41], [5.03, 10.36, 9.94], [10.6, 6.77, 4.42], [9.51, 0.44, 9.17], [6.31, 2.37, 0.0], [0.83, 1.93, 0.39], [1.83, 3.76, 4.51], [9.75, 1.74, 5.67]], "N": [[3.53, 7.54, 6.08], [8.83, 9.98, 10.72], [5.64, 4.86, 2.65], [10.6, 0.63, 7.32], [7.56, 4.59, 10.7], [10.02, 1.22, 1.61], [1.98, 1.01, 1.82], [8.88, 3.26, 7.08], [2.65, 0.93, 7.7], [4.79, 3.83, 10.24]], "O": [[4.33, 10.26, 2.06], [6.91, 7.1, 8.39], [0.13, 3.74, 1.09], [8.44, 2.4, 4.2], [3.6, 8.18, 0.92], [4.4, 7.49, 3.38], [0.48, 3.13, 6.2], [9.07, 9.68, 2.64], [3.11, 10.73, 10.38], [2.23, 10.0, 3.55], [3.47, 4.87, 5.1], [4.32, 6.31, 8.52], [1.06, 5.58, 5.84], [0.15, 4.71, 3.53], [0.75, 8.35, 5.25], [7.45, 7.76, 1.71], [2.96, 1.96, 4.7], [9.57, 7.14, 2.76], [5.36, 6.23, 0.45], [0.13, 6.67, 0.45], [5.28, 1.4, 9.36], [2.65, 5.62, 0.48], [6.58, 8.73, 6.08], [1.57, 8.5, 10.24], [0.49, 9.37, 1.67], [6.71, 3.93, 8.28], [9.1, 5.61, 5.31], [8.99, 8.31, 5.05], [9.05, 7.49, 10.08], [2.15, 2.59, 9.81], [7.56, 0.94, 6.15], [5.7, 1.34, 3.97], [10.17, 5.07, 8.8], [1.55, 6.87, 3.24], [8.27, 4.49, 2.71], [6.65, 9.54, 3.38], [2.56, 4.06, 2.6], [7.98, 1.78, 9.7], [4.89, 2.28, 6.88], [1.77, 6.35, 8.63], [8.78, 9.67, 7.99], [10.15, 10.73, 4.85], [9.66, 7.04, 7.29], [7.05, 6.88, 4.14], [3.71, 8.86, 8.77], [5.88, 6.21, 6.38], [7.61, 2.26, 1.67], [10.39, 2.42, 9.44], [0.59, 0.22, 9.96], [6.35, 4.02, 5.07], [0.61, 8.79, 7.94], [6.3, 0.38, 0.55], [4.83, 2.49, 1.77], [6.06, 9.74, 8.36], [4.42, 10.5, 5.67], [0.23, 2.12, 3.94], [6.0, 8.76, 10.74], [2.61, 3.79, 7.53]]}}, "density": {"method": "The volume that VASP's r²SCAN+rVV10 gave after the learned potential's quench.", "known_error": "It was 4% from the measured density (root mean square) in 45 oxide glasses and dense films.", "g_per_cm3": 9.6}, "thermal_conductivity": {"method": "Calculated by the harmonic theory of Allen and Feldman, in r²SCAN+rVV10 without spin, by our plane-wave PAW DFT code. That relaxed the cell's atoms again at its volume, to 0.003 eV/Å, and found its force constants by perturbation theory, at 500 eV and Γ. They were interpolated to 4×4×4 wavevectors, with the long-ranged forces of the Born charges. A mode's diffusivity sums its couplings to the others by the heat flux, and we gave that sum's delta function a Gaussian's standard deviation of 1.1 meV, which is four spacings of the lower half of the modes. The modes have Bose–Einstein statistics, and the structure is frozen at every temperature. Anharmonicity, the long free paths of sound waves, any electrons' heat and a film's interfaces are left out.", "known_error": "It usually reads low, and it failed its check on films. For about 55 bulk oxide glasses at room temperature, it gave a median 0.8 of the measured value, and 0.65 to 1.1 for eight in ten. About a quarter of those were measured as diffusivities, which we multiplied by our own heat capacities. For 19 oxide and nitride films the median was 0.8 too, but that range was 0.5 to 1.6, and it predicted the changes between one laboratory's films no better than assuming none. In–Zn and In–Ga–Zn oxides read 0.45 to 0.75, and no oxide of Hf or Zr could be checked. Other temperatures are nearly unchecked, and the cold values can be much lower still, as Si₃N₄'s was at 100 K.", "at_300_k_w_per_m_k": 0.873, "along_x_y_and_z_at_300_k_w_per_m_k": [0.922, 0.834, 0.863], "by_temperature_w_per_m_k": {"100 K": 0.42, "150 K": 0.584, "200 K": 0.711, "250 K": 0.805, "300 K": 0.873, "400 K": 0.959, "500 K": 1.01, "600 K": 1.03}}, "dielectric_response": {"method": "Perturbation theory in r²SCAN+rVV10 by our DFT code, on a shifted 2×2×2 mesh, with the ions' part from the harmonic modes at Γ. One soft mode can dominate that part in a cell.", "known_error": "These weren't themselves checked against measurements. In 356 oxide cells both constants were a median 2% above those of a method in VASP, whose static constant erred by about 25% against measured oxides. That one was 1.6 to 1.8 times too high for five of nine films with much La or Zr, and only 0.4 to 0.6 of the four highest measured constants, those of Nb₂O₅, SrTa₂O₆, LaLuO₃ and a bismuth borate.", "electronic_dielectric_constant": 4.86, "static_dielectric_constant": 22.3, "mean_born_charges_e": {"Al": 3.13, "Hf": 4.98, "N": -3.17, "O": -2.57}}, "run_times": ["r²SCAN+rVV10 relaxation, perturbation theory with a field and Allen–Feldman sums in our DFT code (105 atoms): 984 s on 16 vCPUs (AMD EPYC)."]}